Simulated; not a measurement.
{"formula": "Sb17S27", "space_group": "P1", "property": "surface energy and work function", "of": {"face": "(0 0 1)", "terminations": ["2 S (out of 3 S), with 3 Sb at 0.96 Å beneath it as cut", "S (out of 3 S), with Sb at 1.01 Å beneath it as cut"]}, "method": {"name": "r²SCAN+rVV10 on a slab", "program": "dft", "known_error": "In our r²SCAN tests on four faces of Fe and Ni, work functions were 0.25 to 1.0 eV too low, and Fe's mean surface energy matched measurement; other magnets' are untested."}, "notes": ["The slab was started in the crystal's magnetic order, and no other was tried at the face.", "The surface stress is rough: in our test on one face of a metal, it went from 0.8 to 1.9 N/m with the mesh and the thickness.", "The cut shares one plane's atoms unevenly between the two sides, and a face that ends in a whole plane can have very different values.", "The cut breaks 10.8 Sb–S (2.74 to 2.94 Å) bonds per nm², besides 8.1 Sb–S (3.08 to 3.30 Å) contacts, for the two new faces together.", "The slab's two sides differ, so its energy and stress are their means, and any pair of numbers is in the order of the terminations.", "The slab is bare and stoichiometric. A learned potential (PET-OMat) chose its cut and starting positions, from which r²SCAN+rVV10 relaxed it, with its middle held. A reconstruction may have been missed, and no other thickness was tried.", "The values leave out spin–orbit coupling."], "caution": "Some of these results are doubtful; see the notes after them.", "structure": {"cell": {"a": 8.629, "b": 8.636, "c": 15.226, "alpha": 104.27, "beta": 95.2, "gamma": 94.74}, "sites": [["Sb", "1a", 0, 0, 0], ["Sb", "1a", 0.0096, 0.6201, 0.4047], ["Sb", "1a", 0.0763, 0.2919, 0.5464], ["Sb", "1a", 0.1716, 0.9536, 0.6766], ["Sb", "1a", 0.2365, 0.2114, 0.2301], ["Sb", "1a", 0.2663, 0.6209, 0.8121], ["Sb", "1a", 0.3357, 0.3322, 0.0048], ["Sb", "1a", 0.4091, 0.6194, 0.5349], ["Sb", "1a", 0.5022, 0.2816, 0.6776], ["Sb", "1a", 0.5683, 0.5623, 0.2189], ["Sb", "1a", 0.5951, 0.9447, 0.8098], ["Sb", "1a", 0.6506, 0.2718, 0.4067], ["Sb", "1a", 0.664, 0.6637, -0.003], ["Sb", "1a", 0.7418, 0.9576, 0.5362], ["Sb", "1a", 0.8389, 0.6225, 0.682], ["Sb", "1a", 0.9236, 0.286, 0.8184], ["Sb", "1a", 0.9351, 0.8786, 0.2149], ["S", "1a", 0.0023, 0.3121, 0.9781], ["S", "1a", 0.0306, 0.9816, 0.5019], ["S", "1a", 0.1157, 0.6285, 0.6142], ["S", "1a", 0.215, 0.9501, 0.2759], ["S", "1a", 0.2216, 0.2713, 0.7347], ["S", "1a", 0.2909, 0.6218, 0.3826], ["S", "1a", 0.2834, 0.5013, 0.151], ["S", "1a", 0.2966, 0.9325, 0.8368], ["S", "1a", 0.2979, 0.0777, 0.0742], ["S", "1a", 0.3439, 0.6445, 0.9712], ["S", "1a", 0.3623, 0.3075, 0.5004], ["S", "1a", 0.4437, 0.9696, 0.6124], ["S", "1a", 0.5522, 0.6088, 0.7416], ["S", "1a", 0.5623, 0.2439, 0.2486], ["S", "1a", 0.615, 0.8167, 0.15], ["S", "1a", 0.6424, 0.977, 0.3828], ["S", "1a", 0.6255, 0.2627, 0.8389], ["S", "1a", 0.6356, 0.4043, 0.0719], ["S", "1a", 0.6708, 0.9686, 0.9702], ["S", "1a", 0.6901, 0.6429, 0.4883], ["S", "1a", 0.79, 0.2952, 0.6149], ["S", "1a", 0.8894, 0.942, 0.7405], ["S", "1a", 0.9241, 0.5871, 0.2445], ["S", "1a", 0.9327, 0.1407, 0.1519], ["S", "1a", 0.9562, 0.3105, 0.3868], ["S", "1a", 0.9585, 0.6019, 0.838], ["S", "1a", 0.9763, 0.7342, 0.062]], "relaxed_in": "r²SCAN+rVV10", "starting_structure": "a calculated one from the Materials Project", "slab": {"atoms": 44, "thickness_A": 14.7, "surface_cell": {"a": 8.64, "b": 8.63, "gamma": 85.3}}}, "values": {"mean_surface_energy_J_per_m2": 0.28, "work_function_eV": [5.08, 4.75], "mean_tensile_surface_stress_averaged_over_directions_N_per_m": -0.1, "outer_atoms_move_out_from_slab_middle_A": [{"S": -0.15}, {"S": -0.3}]}, "ground_state": {"method": "r²SCAN+rVV10", "program": "dft", "energy_above_hull_meV_per_atom": 71, "magnetic_order": "ferromagnetic", "kind_of_order_is_decided_in_this_method": false}, "notes_on_the_results": {"notes": ["The atoms of so soft a crystal can stay where the learned potential left them, with forces under the limit, so the outer atoms' moves are unsure.", "Another cut of this face gives 0.29 J/m², as the mean of its two sides.", "The remaining notes are on the crystal's structure and ground state.", "The magnetic order is undecided, since a rougher run with opposed spins, which are slight within the atomic spheres, ended near or below parallel spins and wasn't followed up. DFT often gives a metal weak moments that the real one lacks, so this one's may not be real."]}, "run_times": {"this_property": ["The learned potential PET-OMat, first guess at the structure, which DFT may not use (44 atoms): 12 s on 4 vCPUs (Intel Xeon).", "The learned potential PET-OMat, screening and relaxations of candidate slabs, 4 runs: from 87 s (at most 96 atoms, 1 face) to 7.6 min (at most 96 atoms, 13 faces) on 16 vCPUs, summing to 16 min.", "r²SCAN+rVV10 relaxation in a fixed cell, 5 runs (spin-polarised, cell with vacuum): from 9.4 min (88 atoms, 15 k-points, 12 steps) to 27 min (132 atoms, 8 k-points, 12 steps) on 32 vCPUs, summing to 83 min.", "r²SCAN+rVV10 relaxation in a fixed cell (44 atoms, 25 k-points, spin-polarised, cell with vacuum, 12 steps): 13 min on 16 vCPUs (Intel Xeon).", "r²SCAN+rVV10 single point, 2 runs (spin-polarised): 11 min (132 atoms, 15 k-points, cell with vacuum) and 28 min (88 atoms, 140 k-points) on 32 vCPUs.", "r²SCAN+rVV10 single point, 3 runs (spin-polarised): from 16 min (44 atoms, 225 k-points) to 27 min (88 atoms, 28 k-points, cell with vacuum) on 16 vCPUs (Intel Xeon), summing to 62 min.", "r²SCAN+rVV10 single point, 5 runs (spin-polarised): from 13 s (44 atoms, 49 k-points, cell with vacuum) to 30 s (132 atoms, 15 k-points, cell with vacuum) on one H100 GPU, summing to 1.8 min.", "Together these used 89 vCPU-hours and 1.8 min of an H100.", "These runs were for 6 cuts of its faces together."]}}